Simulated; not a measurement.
{"formula": "Ca4Au3In", "space_group": "Pmmm", "property": "electric field gradients and quadrupole couplings", "method": {"name": "r²SCAN", "program": "dft", "known_error": "These runs use's own PAW data, which differ from the ground state's."}, "notes": ["The gradients are for atoms at rest. Vzz is the tensor's principal value of largest size. A coupling is the size of eQVzz/h, for the isotope's tabulated quadrupole moment Q (Stone, IAEA, INDC(NDS)-0833, 2021). A site's number counts its element's sites in the structure's order.", "Spin–orbit coupling is left out, which can move the gradients at and beside Au and In. In our tests it moved some heavy elements' by next to nothing, and Bi's in Bi₂Se₃ by over half."], "caution": "Some of these results are doubtful; see the notes after them.", "structure": {"cell": {"a": 3.645, "b": 5.221, "c": 10.341}, "sites": [["Ca", "1a", 0, 0, 0], ["Ca", "1c", 0, 0, 0.5], ["Ca", "2r", 0, 0.5, 0.2381], ["Au", "1f", 0.5, 0.5, 0], ["Au", "2s", 0.5, 0, 0.2543], ["In", "1h", 0.5, 0.5, 0.5]], "relaxed_in": "r²SCAN", "starting_structure": "a calculated one from the Alexandria database"}, "values": {"sites": {"Ca1": {"Vzz_1e21_V_per_m2": 0.27, "asymmetry": 0.19, "isotope": "43Ca", "quadrupole_coupling_size_MHz": 0.268, "highest_NQR_line_MHz": 0.057}, "Ca2": {"Vzz_1e21_V_per_m2": 0.67, "asymmetry": 0.22, "isotope": "43Ca", "quadrupole_coupling_size_MHz": 0.66, "highest_NQR_line_MHz": 0.141}, "Ca3": {"Vzz_1e21_V_per_m2": 0.39, "asymmetry": 0.04, "isotope": "43Ca", "quadrupole_coupling_size_MHz": 0.383, "highest_NQR_line_MHz": 0.082}, "Au1": {"Vzz_1e21_V_per_m2": 7.31, "asymmetry": 0.53, "Vzz_axis": "along c", "isotope": "197Au", "quadrupole_coupling_size_MHz": 96.6, "highest_NQR_line_MHz": 50.6}, "Au2": {"Vzz_1e21_V_per_m2": 6.93, "asymmetry": 0.31, "Vzz_axis": "along a", "isotope": "197Au", "quadrupole_coupling_size_MHz": 91.7, "highest_NQR_line_MHz": 46.6}, "In": {"Vzz_1e21_V_per_m2": 5.43, "asymmetry": 0.18, "isotope": "115In", "quadrupole_coupling_size_MHz": 101, "highest_NQR_line_MHz": 16.8}}}, "ground_state": {"method": "r²SCAN", "program": "dft", "energy_above_hull_meV_per_atom": 48, "magnetic_order": "none"}, "notes_on_the_results": {"notes": ["By Löwdin's projections in the DFT code, Au1's d orbitals hold 9.71 electrons, and dxy + dx²−y² − (dxz + dyz)/2 − dz² is 0.00, with z along the axis of Vzz; Au2's d orbitals hold 9.71 electrons, and dxy + dx²−y² − (dxz + dyz)/2 − dz² is −0.01, with z along the axis of Vzz. These counts move charge from anions to cations, so they compare only between sites with like neighbours, and to about 0.03 electron. A positive imbalance makes Vzz more positive, but uneven p orbitals, which aren't counted, often outweigh it.", "The gradient at Au1 and Au2 is less sure than the known error says. Those of linear gold(I) were 11 to 38% too small, and those of square-planar gold(III) up to 1.9 mm/s off, most of all where the measured one is near zero.", "At Ca1, Ca2, Ca3 and In, a coarser mesh of k-points may change the gradient by up to a quarter, or by 0.04 × 10²¹ V/m² where it is small."]}, "run_times": {"this_property": ["r²SCAN single point with electric field gradients (8 atoms, 2,016 k-points): 83 s on 4 vCPUs (Intel Xeon).", "r²SCAN single point with electric field gradients on a coarser k-mesh as a check (8 atoms, 936 k-points): 54 s on 4 vCPUs (Intel Xeon).", "r²SCAN single point (8 atoms, 448 k-points): 31 s on 4 vCPUs (AMD EPYC).", "Together these used 11 vCPU-minutes."]}}